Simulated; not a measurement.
{"formula": "NbVF6", "space_group": "P-1", "property": "a calculation that gave no result", "of": {"calculation": "the phonons' Boltzmann equation", "settings": {"functional": "r2SCAN+U", "temperature": 300, "grain": 100}}, "method": {"name": "the phonons' Boltzmann equation, for the crystal as relaxed in r²SCAN+U (U = 1 eV on V)", "program": "dft"}, "notes": ["The remaining notes are on the crystal's structure and ground state.", "r²SCAN+U can choose the wrong magnetic order, or give one to a crystal that really has none."], "caution": "Some of these results are doubtful; see the notes after them.", "structure": {"cell": {"a": 5.246, "b": 5.26, "c": 5.531, "alpha": 64.7, "beta": 63.33, "gamma": 61.99}, "sites": [["Nb", "1a", 0, 0, 0], ["V", "1h", 0.5, 0.5, 0.5], ["F", "2i", 0.1475, 0.3409, 0.768], ["F", "2i", 0.2276, 0.8491, 0.2682], ["F", "2i", 0.3723, 0.7545, 0.7575]], "relaxed_in": "r²SCAN+U (U = 1 eV on V)", "starting_structure": "a calculated one from the Materials Project"}, "ground_state": {"method": "r²SCAN+U", "program": "dft", "energy_above_hull_meV_per_atom": 5, "magnetic_order": "ferromagnetic"}, "notes_on_the_results": {"notes": ["The conductivity isn't settled, since the fitted force constants miss the cubic forces by 26.3%, where the limit is 25%. That is a failure of the fit, which in a magnet or a metal can come of the electrons changing their state as the atoms move.", "The remaining notes are on the crystal's structure and ground state.", "The crystal's relaxation began in space group R-3 with 8 atoms in the primitive cell, and didn't keep that symmetry.", "The crystal has moments on Nb, which has no U, and in our tests on such compounds the gap in r²SCAN+U was typically a third of HSE06's."]}, "run_times": {"this_calculation": ["Drawing of randomly displaced supercells: 1 s on 4 vCPUs (AMD EPYC).", "r²SCAN+U single point, 178 runs (spin-polarised): from 11 s (24 atoms, 18 k-points) to 68 s (40 atoms, 12 k-points) on 16 vCPUs (AMD EPYC), summing to 76 min.", "r²SCAN+U single point, 4 runs (32 atoms, 9 k-points, spin-polarised): 35 to 57 s each on 4 vCPUs (AMD EPYC), summing to 3.1 min.", "PBEsol+U single point, 4 runs (8 atoms, spin-polarised): from 8 s (48 k-points, light settings) to 12 s (100 k-points) on 4 vCPUs (AMD EPYC), summing to 37 s.", "PBEsol+U search for the lowest filling of the orbitals, 2 runs (8 atoms, 3×3×3 k-mesh, spin-polarised, light settings): 6 to 30 s each on 4 vCPUs (AMD EPYC).", "PBEsol+U relaxation, 3 runs (8 atoms, spin-polarised): from 13 s (100 k-points, 10 steps) to 15 s (7×7×7 k-mesh, 2 steps) on 16 vCPUs (AMD EPYC), summing to 43 s.", "PBEsol+U single point with band energies, 3 runs (8 atoms, 7×7×7 k-mesh, spin-polarised): from 9 s (bands at 15 k-points) to 15 s (bands at 262 k-points) on 16 vCPUs (AMD EPYC), summing to 38 s.", "PBEsol+U DFPT permittivity and Born charges with their ground state (8 atoms, 6×6×6 k-mesh, 6×6×6 k-mesh for the field's response in a reduced basis, 8×8×8 k-mesh for the sum of the electric susceptibility, spin-polarised): 2.1 min on 16 vCPUs (AMD EPYC).", "phono3py, harmonic phonons, after a fit of force constants to given forces (8 atoms, 1,331 q-points): 66 s on 16 vCPUs (AMD EPYC).", "Together these used 22 vCPU-hours."]}}